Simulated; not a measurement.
{"material": "amorphous In₈₇Hf₁₃ oxide", "family": "amorphous oxide semiconductors", "design": {"base": "In", "second": "Hf", "second_percent": 13, "third": null, "third_percent": 0, "fourth": null, "fourth_percent": 0}, "nominal_atomic_percent": {"Hf": 5.07, "In": 33.92, "O": 61.01}, "method": "One cell of this glass, which learned potentials quenched from the melt and DFT then relaxed. One cell's values scatter about the glass's. Springs kept the hot anions from pairing. So fast a quench leaves more disorder than a real glass has, and the composition may really crystallise or unmix. VASP then calculated the cells in r²SCAN+rVV10 at one k-point, without spin. A cell counts as relaxed if no force is over 0.15 eV/Å. A learned potential proposes how the ions follow a strain or a field, and directions in which it slides are pinned. That can leave one cell's modulus a fifth too high. The moduli are Voigt's averages, an upper bound. Neighbours are counted within 1.32 times the cation's usual distance to its three nearest anions, and their means are over the cations. The mean bond length averages each kind of bond's median. The formation energy is from the elements' crystals and molecules, whose runs had their own cutoff and k-meshes, with no correction. The electrons' responses are plain r²SCAN's. The spectrum is of independent electrons on a finer mesh, with the empty bands raised by HSE06's shift. Tauc's line is fitted where α is 30,000 to 200,000 per cm, and no gap is given where it ends well below the cells' lowest transitions. The index is at 633 nm, from ε∞ in a finite field, with that spectrum's dispersion.", "check_against_measurements": {"summary": "Against measurements on dense films and bulk glasses of oxides and oxynitrides, this method's mean error, and its root-mean-square error in a change, were: density 1% low and 5% (45 cases); Young's modulus 18% low and 21% (29 cases); index 1% high and 3% (34 cases); dielectric constant κ 3% low and 37% (76 cases); Tauc gap 13% low and 23% (31 cases, and 1 with no value). Over amorphous materials of all sorts, they were 1% high and 2% for 50 bond lengths, and 1% high and 13% for 53 coordination numbers. No formation energy or thermal conductivity was compared.", "properties": {"density": {"bar": "met", "least_change_taken_as_resolved": "12%"}, "Young's modulus": {"bar": "missed, with an error in a change of 21% (23% among films), against a bar of 11% and 64% for predicting no change", "least_change_taken_as_resolved": "26%"}, "refractive index": {"bar": "missed, with an error in a change of 4.1% among films, against a bar of 3.5% and 19% for predicting no change", "least_change_taken_as_resolved": "7%"}, "dielectric constant κ": {"bar": "missed, with an error in a change of 37% (45% among films), against a bar of 15% and 90% for predicting no change", "least_change_taken_as_resolved": "57%"}, "mean bond length": {"bar": "missed, with an error in a change of 2.7% among films, against a bar of 2% and 22% for predicting no change", "least_change_taken_as_resolved": "4%"}, "mean coordination number": {"bar": "missed, with an error in a change of 13% (15% among films), against a bar of 10% and 69% for predicting no change", "least_change_taken_as_resolved": "17%"}}}, "atoms_in_the_cell": {"Hf": 5, "In": 34, "O": 61}, "density_g_per_cm3": 7.291, "youngs_modulus_gpa": 121.085, "mean_coordination": 5.744, "mean_bond_length_angstrom": 2.151, "formation_energy_ev_per_atom": -2.078, "bulk_modulus_gpa": 110.822, "shear_modulus_gpa": 45.939, "failures": [], "structure_from_the_learned_potential": {"cubic_cell_side_angstrom": 10.972, "positions_angstrom": {"Hf": [[9.211, 7.259, 8.588], [0.707, 4.114, 7.18], [1.84, 3.075, 0.729], [0.544, 8.267, 2.632], [1.655, 0.266, 2.22]], "In": [[6.396, 9.262, 3.401], [5.378, 6.113, 1.778], [6.64, 9.472, 9.021], [7.626, 1.451, 4.288], [9.478, 3.918, 9.821], [3.717, 0.347, 10.163], [8.222, 4.619, 6.489], [9.375, 1.695, 7.225], [6.355, 7.778, 6.274], [4.792, 2.749, 1.9], [5.508, 4.329, 4.772], [1.036, 1.036, 8.551], [10.734, 3.082, 3.995], [3.449, 8.764, 8.048], [2.782, 2.343, 5.265], [9.696, 0.574, 0.602], [1.404, 10.428, 5.421], [1.322, 6.047, 9.865], [10.51, 5.499, 1.578], [3.803, 3.08, 8.495], [6.578, 0.235, 0.899], [0.823, 9.292, 10.302], [8.406, 6.615, 3.985], [6.023, 5.986, 9.322], [3.278, 7.954, 4.284], [6.633, 2.17, 9.397], [3.932, 8.475, 0.604], [8.083, 3.493, 1.883], [8.428, 8.071, 0.833], [3.46, 5.646, 6.833], [2.516, 5.01, 3.38], [0.385, 7.329, 5.832], [9.263, 9.598, 6.137], [5.234, 0.276, 6.301]], "O": [[5.113, 8.535, 4.809], [8.297, 10.133, 1.414], [1.004, 7.018, 1.088], [1.973, 2.491, 7.252], [0.487, 1.614, 1.173], [10.663, 10.954, 9.819], [10.908, 0.247, 6.789], [2.348, 8.576, 6.179], [6.027, 0.191, 4.405], [9.518, 6.236, 5.777], [6.166, 4.407, 2.534], [10.058, 7.956, 10.305], [7.88, 8.59, 4.786], [3.264, 0.41, 5.725], [10.746, 2.737, 8.584], [3.731, 7.251, 2.321], [8.133, 3.067, 8.236], [3.888, 5.887, 4.751], [5.367, 9.483, 7.32], [8.151, 0.431, 6.167], [5.208, 1.599, 0.038], [5.501, 3.967, 9.464], [4.702, 9.459, 9.863], [4.294, 3.757, 6.51], [10.003, 3.384, 6.071], [3.97, 3.244, 3.813], [7.899, 8.591, 7.541], [0.901, 4.046, 2.451], [7.753, 5.819, 8.162], [0.491, 4.4, 10.862], [1.365, 6.835, 3.914], [8.732, 5.118, 0.438], [6.678, 1.84, 2.295], [10.798, 9.077, 4.675], [1.402, 3.957, 5.114], [4.886, 6.682, 10.867], [2.105, 9.556, 3.363], [8.551, 2.354, 0.104], [7.135, 3.165, 5.359], [10.47, 8.355, 7.467], [9.243, 1.95, 3.095], [5.365, 9.726, 1.668], [3.013, 1.611, 1.735], [2.501, 2.101, 9.968], [6.818, 5.906, 5.339], [9.691, 7.404, 2.446], [7.437, 7.726, 9.981], [0.119, 9.934, 1.54], [4.835, 6.921, 7.723], [7.023, 7.351, 2.354], [5.018, 1.313, 8.184], [7.379, 0.209, 9.846], [2.348, 10.437, 8.746], [2.24, 7.849, 9.624], [10.471, 5.512, 8.601], [1.175, 1.207, 4.046], [2.485, 4.729, 8.672], [2.533, 10.1, 0.563], [1.45, 5.969, 6.853], [9.264, 4.732, 3.198], [3.368, 4.315, 1.356]]}}, "structure_relaxed_by_dft": {"cubic_cell_side_angstrom": 10.955, "positions_angstrom": {"Hf": [[9.202, 7.247, 8.566], [0.71, 4.12, 7.167], [1.838, 3.08, 0.719], [0.541, 8.264, 2.631], [1.658, 0.276, 2.217]], "In": [[6.402, 9.24, 3.374], [5.346, 6.094, 1.779], [6.632, 9.459, 9.004], [7.622, 1.429, 4.265], [9.461, 3.919, 9.808], [3.709, 0.345, 10.141], [8.213, 4.604, 6.473], [9.349, 1.691, 7.225], [6.353, 7.765, 6.261], [4.787, 2.741, 1.907], [5.501, 4.323, 4.765], [1.023, 1.04, 8.54], [10.722, 3.063, 3.989], [3.445, 8.76, 8.028], [2.782, 2.337, 5.265], [9.669, 0.581, 0.642], [1.408, 10.416, 5.417], [1.32, 6.048, 9.853], [10.503, 5.492, 1.587], [3.801, 3.079, 8.49], [6.546, 0.213, 0.901], [0.806, 9.284, 10.276], [8.394, 6.596, 3.975], [6.025, 5.98, 9.311], [3.282, 7.949, 4.27], [6.633, 2.17, 9.409], [3.879, 8.439, 0.576], [8.067, 3.491, 1.883], [8.409, 8.036, 0.832], [3.461, 5.647, 6.827], [2.506, 5.011, 3.384], [0.386, 7.322, 5.82], [9.248, 9.589, 6.119], [5.251, 0.292, 6.293]], "O": [[5.125, 8.499, 4.78], [8.268, 10.098, 1.443], [1.014, 7.015, 1.076], [1.97, 2.486, 7.244], [0.488, 1.622, 1.172], [10.624, 0.002, 9.816], [10.879, 0.245, 6.773], [2.35, 8.561, 6.163], [6.016, 0.175, 4.383], [9.515, 6.217, 5.762], [6.159, 4.396, 2.535], [10.046, 7.937, 10.289], [7.882, 8.576, 4.765], [3.272, 0.402, 5.726], [10.73, 2.753, 8.573], [3.698, 7.23, 2.312], [8.111, 3.071, 8.223], [3.891, 5.882, 4.745], [5.363, 9.473, 7.297], [8.118, 0.432, 6.163], [5.191, 1.601, 0.045], [5.5, 3.967, 9.458], [4.692, 9.444, 9.842], [4.302, 3.754, 6.51], [9.988, 3.363, 6.056], [3.964, 3.235, 3.81], [7.898, 8.581, 7.525], [0.903, 4.032, 2.448], [7.743, 5.815, 8.137], [0.479, 4.397, 10.85], [1.354, 6.823, 3.904], [8.715, 5.126, 0.443], [6.676, 1.831, 2.286], [10.784, 9.074, 4.651], [1.405, 3.964, 5.114], [4.883, 6.676, 10.849], [2.107, 9.548, 3.358], [8.53, 2.362, 0.101], [7.128, 3.148, 5.33], [10.468, 8.347, 7.458], [9.247, 1.91, 3.066], [5.326, 9.69, 1.658], [3.009, 1.621, 1.733], [2.489, 2.099, 9.954], [6.813, 5.891, 5.33], [9.68, 7.39, 2.442], [7.436, 7.707, 9.951], [0.106, 9.933, 1.548], [4.831, 6.921, 7.718], [7.009, 7.319, 2.345], [5.018, 1.307, 8.187], [7.374, 0.206, 9.846], [2.326, 10.418, 8.728], [2.257, 7.846, 9.624], [10.458, 5.505, 8.576], [1.176, 1.213, 4.045], [2.466, 4.715, 8.667], [2.511, 10.093, 0.564], [1.454, 5.973, 6.852], [9.254, 4.706, 3.199], [3.367, 4.321, 1.359]]}}, "run_times": ["melt and quench on the learned potential PET-MAD-S 1.6 (with VASP's single points, to correct its pressure), 6 runs (100 atoms): 3,249 to 9,492 s each on 16 vCPUs (AMD EPYC, Intel Xeon).", "r²SCAN+rVV10 relaxation in VASP, 6 runs (100 atoms): 711 to 4,852 s each on 16 vCPUs (AMD EPYC).", "r²SCAN response to a field in VASP, 4 runs (100 atoms): 3,078 to 3,778 s each on 16 vCPUs (AMD EPYC, Intel Xeon).", "r²SCAN+rVV10 force constants in VASP, 4 runs (100 atoms): 869 to 1,567 s each on 16 vCPUs (AMD EPYC).", "r²SCAN+rVV10 elastic constants in VASP, 6 runs (100 atoms): 1,533 to 3,646 s each on 16 vCPUs (AMD EPYC, Intel Xeon).", "HSE06 levels in VASP, 4 runs (100 atoms): 252 to 492 s each on 16 vCPUs (AMD EPYC).", "r²SCAN optical spectrum in VASP, 4 runs (100 atoms): 1,857 to 2,858 s each on 16 vCPUs (AMD EPYC, Intel Xeon)."]}